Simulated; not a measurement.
{"formula": "Cu2HgGeSeS3", "space_group": "Cm", "property": "point defect", "of": {"defect": "N on Se's site"}, "method": {"name": "r²SCAN supercell at one k-point, searched from several starting structures in PBEsol, corrected for its size, and set against HSE06's band edges", "program": "VASP 6.6.1, with our DFT code for the band edges and the permittivity, and pydefect 0.10.1 for the correction", "known_error": "Twenty-four acceptors' levels were 0.26 eV from measured ones on average, and mostly too deep; formation energies were 0.5 eV off for Schottky and Frenkel pairs, nearly all in halides, and a like calculation of neutral oxygen vacancies was 0.8 eV off."}, "notes": ["Charges from +1 to −1 were calculated, in a supercell of 48 atoms whose images lie 10.3 Å apart. There, at one mean-value k-point, away from Γ, VASP relaxed eight defect structures with PBEsol, and then, with r²SCAN, the best at each charge that the defect held. A relaxation stops, often at its first step in the second functional, once it is predicted to gain under 4 meV more in the first or 8 meV in the second, and that gain is counted. One that runs out of steps may have up to 50 meV left. The size correction (after Kumagai and Oba) uses a static permittivity of 12.9 to 16.3 by axis, from our DFT code's perturbation theory with r²SCAN. That functional gives this crystal a direct gap of only 0.24 eV, so the permittivity is a rough one, from a coarse k-mesh that avoids the points of high symmetry.", "N₂ is taken as no richer than at 1000 K and 1 bar, and all else is at 0 K.", "Only the nearest neighbours are listed, so longer bonds may be left out.", "The remaining notes are on the crystal's structure and ground state.", "r²SCAN puts Cu's and Ag's filled d levels too high, so such a compound's gap is typically 0.6 to 1.1 eV too narrow, and can close."], "structure": {"cell": {"a": 7.894, "b": 7.877, "c": 6.596, "beta": 126.21}, "sites": [["Cu", "4b", 0, 0.2351, 0], ["Hg", "2a", 0.4911, 0, 0.4839], ["Ge", "2a", 0.9815, 0, 0.4806], ["Se", "2a", 0.3548, 0, 0.7649], ["S", "2a", 0.8938, 0, 0.7505], ["S", "4b", 0.3546, 0.2751, 0.2156]], "relaxed_in": "r²SCAN", "starting_structure": "a calculated one from the Open Quantum Materials Database"}, "values": {"host_band_gap_eV": 0.94, "stable_charges": [0, -1], "transition_levels": [{"charges": "0/-1", "above_valence_band_eV": 0.04, "below_conduction_band_eV": 0.9, "kind": "shallow acceptor"}], "formation_energy_with_fermi_level_at_valence_band_top_eV": {"0": 3.25, "-1": 3.29}, "formation_energy_with_fermi_level_in_mid_gap_eV": 2.82, "growth_for_these_energies": {"favours_the_defect": "most", "chemical_potentials_from_elements_at_0_K_eV": {"N": -1.03, "Se": -0.52}, "in_equilibrium_with": ["the phases into which the crystal would decompose, in its place", "elemental Hg", "N₂ gas at 1000 K and 1 bar", "solid HgSe from the Materials Project"]}}, "ground_state": {"method": "r²SCAN", "program": "our DFT code", "energy_above_hull_meV_per_atom": 24, "magnetic_order": "none"}, "notes_on_the_results": {"notes": ["Aligned by the mean electrostatic potential, HSE06's valence-band top lies 0.58 eV below r²SCAN's, and its conduction-band bottom 0.12 eV above r²SCAN's, whose gap is 0.24 eV with the supercell's settings. These values leave out spin–orbit coupling, which hardly changes the ground state's gap. Unless it is said below, a deep level stays put while those edges move, so its depth changes by that edge's shift.", "The level (0/−1) is shallow: no deeper state of its hole was found by a search that began in PBEsol, and a hydrogen-like model with a calculated band mass of 0.68 free-electron masses binds it by roughly 0.043 eV.", "At a charge of −1, it has 1 Ge at 1.84 Å, 2 Cu at 2.00 Å and 1 Hg at 2.22 Å, where Se had 1 Ge at 2.38 Å, 2 Cu at 2.44 Å and 1 Hg at 2.64 Å.", "These energies put the crystal 24 meV per atom above its competing phases of other formulas, which is within the functional's error, so it is taken as level with them, which narrows the chemical potentials' range or fixes them."]}, "run_times": {"this_property": ["Our DFT code, r²SCAN single point (8 atoms, 60 k-points): 10 s on 4 vCPUs (AMD EPYC).", "Our DFT code, HSE06 single point with band energies, 2 runs (8 atoms, 100 k-points): 84 s (bands at 3 k-points) and 1.8 min (bands at 5 k-points) on 16 vCPUs (AMD EPYC).", "Our DFT code, HSE06 single point (8 atoms, 100 k-points): 56 s on 16 vCPUs (AMD EPYC).", "Our DFT code, r²SCAN single point with band energies (8 atoms, 128 k-points, bands at 4 k-points): 15 s on 4 vCPUs (AMD EPYC).", "Our DFT code, r²SCAN DFPT permittivity and Born charges with their ground state (8 atoms, 60 k-points): 2.8 min on 16 vCPUs (AMD EPYC).", "Our DFT code, r²SCAN DFPT Γ-point phonons with their ground state (8 atoms, 60 k-points): 13 min on 16 vCPUs (AMD EPYC).", "pydefect, finite-size charge corrections, 7 runs: 2 s each on 4 vCPUs, summing to 14 s.", "Its runs, timed or not, include those on the perfect crystal, and any on an element, but not those behind its hull of competing phases."]}}